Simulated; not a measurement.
{"formula": "BaYCr2O8", "space_group": "C2", "property": "electric field gradients and quadrupole couplings", "method": {"name": "r²SCAN+U (U = 1 eV on Cr)", "program": "dft", "known_error": "In our tests on 74 crystals, none a known magnet or with a U, 83 quadrupole couplings lay typically 10% from the measured ones, but small ones can be far off, and in four salts with nearly degenerate d orbitals Fe's Mössbauer splittings were mostly 1.6 to 3 times too large."}, "notes": ["The gradients are for atoms at rest. Vzz is the tensor's principal value of largest size. A coupling is the size of eQVzz/h, for the isotope's tabulated quadrupole moment Q (Stone, IAEA, INDC(NDS)-0833, 2021). A site's number counts its element's sites in the structure's order.", "The gradients are those of the magnetic state, whose order, uneven filling of the orbitals or slight distortion can give a site a gradient or an asymmetry that the structure's symmetry forbids. Where it makes a site's atoms differ, the largest is given. An NQR line leaves out the hyperfine field of that order, which would split it.", "The remaining notes are on the crystal's structure and ground state.", "r²SCAN+U can choose the wrong magnetic order, or give one to a crystal that really has none.", "With a U, an order of the d orbitals can distort a crystal far more than it really does."], "caution": "Some of these results are doubtful; see the notes after them.", "values": {"sites": {"Ba1": {"Vzz_1e21_V_per_m2": -12.8, "asymmetry": 0.46, "isotope": "137Ba", "quadrupole_coupling_size_MHz": 73.0, "highest_NQR_line_MHz": 37.8}, "Ba2": {"Vzz_1e21_V_per_m2": -12.2, "asymmetry": 0.47, "isotope": "137Ba", "quadrupole_coupling_size_MHz": 69.4, "highest_NQR_line_MHz": 36.0}, "Y": {"Vzz_1e21_V_per_m2": -9.39, "asymmetry": 0.16}, "Cr1": {"Vzz_1e21_V_per_m2": -7.77, "asymmetry": 0.64, "isotope": "53Cr", "quadrupole_coupling_size_MHz": 28.2, "highest_NQR_line_MHz": 15.0}, "Cr2": {"Vzz_1e21_V_per_m2": 1.08, "asymmetry": 0.31, "isotope": "53Cr", "quadrupole_coupling_size_MHz": 3.93, "highest_NQR_line_MHz": 2.0}, "O1": {"Vzz_1e21_V_per_m2": -4.47, "asymmetry": 0.17, "Vzz_axis": "at 89° to its shortest bond (to Cr)", "isotope": "17O", "quadrupole_coupling_size_MHz": 2.76, "highest_NQR_line_MHz": 0.825}, "O2": {"Vzz_1e21_V_per_m2": 2.48, "asymmetry": 0.08, "Vzz_axis": "towards a neighbouring Cr", "isotope": "17O", "quadrupole_coupling_size_MHz": 1.54, "highest_NQR_line_MHz": 0.46}, "O3": {"Vzz_1e21_V_per_m2": -3.63, "asymmetry": 0.92, "Vzz_axis": "at 89° to its shortest bond (to Cr)", "isotope": "17O", "quadrupole_coupling_size_MHz": 2.25, "highest_NQR_line_MHz": 0.602}, "O4": {"Vzz_1e21_V_per_m2": 3.86, "asymmetry": 0.18, "Vzz_axis": "towards a neighbouring Cr", "isotope": "17O", "quadrupole_coupling_size_MHz": 2.39, "highest_NQR_line_MHz": 0.711}, "O5": {"Vzz_1e21_V_per_m2": 4.25, "asymmetry": 0.82, "Vzz_axis": "towards a neighbouring Cr", "isotope": "17O", "quadrupole_coupling_size_MHz": 2.63, "highest_NQR_line_MHz": 0.717}, "O6": {"Vzz_1e21_V_per_m2": 3.75, "asymmetry": 0.12, "Vzz_axis": "towards a neighbouring Cr", "isotope": "17O", "quadrupole_coupling_size_MHz": 2.32, "highest_NQR_line_MHz": 0.695}, "O7": {"Vzz_1e21_V_per_m2": 4.41, "asymmetry": 0.95, "Vzz_axis": "towards a neighbouring Cr", "isotope": "17O", "quadrupole_coupling_size_MHz": 2.73, "highest_NQR_line_MHz": 0.728}, "O8": {"Vzz_1e21_V_per_m2": 3.64, "asymmetry": 0.16, "Vzz_axis": "towards a neighbouring Cr", "isotope": "17O", "quadrupole_coupling_size_MHz": 2.25, "highest_NQR_line_MHz": 0.672}}}, "structure": {"cell": {"a": 17.82, "b": 5.642, "c": 9.703, "beta": 122.14}, "sites": [["Ba", "2a", 0, 0, 0], ["Ba", "2b", 0, 0.3809, 0.5], ["Y", "4c", 0.2459, 0.4455, 0.7592], ["Cr", "4c", 0.1118, 0.9321, 0.7808], ["Cr", "4c", 0.12, 0.4662, 0.2852], ["O", "4c", 0.0052, 0.9899, 0.6834], ["O", "4c", 0.0136, 0.4422, 0.1753], ["O", "4c", 0.138, 0.6682, 0.7336], ["O", "4c", 0.148, 0.7263, 0.2478], ["O", "4c", 0.1503, 0.94, 0.9844], ["O", "4c", 0.1531, 0.4491, 0.479], ["O", "4c", 0.1577, 0.1574, 0.7312], ["O", "4c", 0.1628, 0.2468, 0.236]], "relaxed_in": "r²SCAN+U (U = 1 eV on Cr)", "starting_structure": "a calculated one from the Alexandria database"}, "ground_state": {"method": "r²SCAN+U", "program": "dft", "energy_above_hull_meV_per_atom": 87, "magnetic_order": "antiferromagnetic", "kind_of_order_is_decided_in_this_method": false}, "notes_on_the_results": {"notes": ["By Löwdin's projections, O1's p orbital along the axis of Vzz holds 1.68 electrons, and the two across it 1.53 each on average; O5's p orbital along the axis of Vzz holds 1.53 electrons, and the two across it 1.69 each on average; O7's p orbital along the axis of Vzz holds 1.53 electrons, and the two across it 1.68 each on average. These counts move charge from anions to cations, so they compare only between sites with like neighbours, and to about 0.03 electron. In our tests an imbalance of under 0.2 electron followed the gradient poorly.", "Where the asymmetry is near 1, Vzz's sign and axis say little.", "The remaining notes are on the crystal's structure and ground state.", "The crystal's relaxation began in space group P-3m1 with 12 atoms in the primitive cell, and didn't keep that symmetry.", "Against the structure on which the magnetic orders were first compared, the lowest one's relaxation shifts atoms by up to 0.41 Å.", "The electrons with a U may settle in several states, and this is the lowest that a search found in this cell.", "In our tests on oxides of tetravalent or pentavalent Cr, so narrow a gap in r²SCAN with a U was typically a quarter of HSE06's. So it may be several times too narrow, though the only one that we could set against measurement was too wide."]}, "run_times": {"this_property": ["r²SCAN+U single point with electric field gradients (48 atoms, 144 k-points, spin-polarised): 13 min on 16 vCPUs (AMD EPYC).", "r²SCAN+U single point (48 atoms, 144 k-points, spin-polarised): 14 min on 16 vCPUs (AMD EPYC).", "Together these used 7.1 vCPU-hours."]}}